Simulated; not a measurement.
{"formula": "Sn3Se2S2", "space_group": "C2/m", "property": "phonon spectrum", "method": {"name": "harmonic phonons by finite displacements in r²SCAN+rVV10", "program": "The DFT code for the forces and phonopy 4.13 for the interpolation, with our own scripts for the force constants and sums", "known_error": "In our tests of r²SCAN on insulators without moments, the highest optical frequency at Γ, without any longitudinal shift, was typically 1.3% from the measured one (91 crystals) and the entropy at 298 K 1.2% (62), with nine in ten within about 6 and 4%, but one soft polar mode was 30% too low."}, "notes": ["The force constants are from frozen waves at 14 distinct wavevectors, on a superlattice that is at least 15 Å across.", "The LO–TO splitting is from Born charges and ε∞ found by perturbation theory with r²SCAN.", "The sums over the modes are given whether or not the crystal survives to each temperature, and leave out anharmonicity and thermal expansion.", "An instability between the calculated wavevectors could be missed, as could a weak one to a uniform strain.", "The Debye temperature is that of a Debye spectrum with the same mean frequency, and can lie far from the usual one, which rests on the sound waves.", "Wavevectors q are in the reciprocal axes of the conventional cell.", "The values leave out spin–orbit coupling."], "caution": "Some of these results are doubtful; see the notes after them.", "structure": {"cell": {"a": 12.36, "b": 3.861, "c": 9.126, "beta": 116.39}, "sites": [["Sn", "2a", 0, 0, 0], ["Sn", "4i", 0.206, 0, 0.7266], ["Se", "4i", 0.1508, 0, 0.3156], ["S", "4i", 0.3713, 0, 0.0372]], "relaxed_in": "r²SCAN+rVV10", "starting_structure": "a calculated one from the Alexandria database"}, "values": {"has_imaginary_modes": null, "highest_frequency_cm-1": 287, "optical_frequencies_at_gamma_cm-1": [49, 51, 59, 75, 85, 131, 133, 137, 166, 180, 181, 200, 211, 226, 226, 242, 258, 285], "frequencies_at_zone_boundary_cm-1": {"q = (0, 0, 1/2)": [7, 16, 40, 43, 50, 65, 74, 89, 128, 133, 137, 159, 180, 183, 201, 217, 226, 235, 242, 281, 284], "q = (1, 0, 0)": [24, 39, 40, 48, 56, 67, 73, 88, 135, 136, 139, 158, 174, 181, 183, 221, 234, 244, 261, 267, 283], "q = (1, 0, 1/2)": [30, 39, 40, 42, 47, 61, 73, 84, 134, 139, 139, 172, 180, 183, 184, 211, 234, 244, 246, 272, 281], "q = (1/2, 1/2, 1/2)": [48, 50, 59, 70, 73, 79, 96, 103, 145, 148, 156, 162, 169, 172, 209, 216, 237, 244, 245, 260, 279], "q = (1/2, 1/2, 0)": [52, 52, 58, 71, 73, 78, 96, 103, 146, 148, 158, 164, 167, 171, 208, 215, 237, 245, 246, 263, 279]}, "dispersion_cm-1": {"(ζ, 0, 0)": {"ζ = 0": [0, 0, 0, 49, 51, 59, 75, 85, 132, 133, 137, 166, 181, 191, 200, 213, 226, 242, 258, 269, 285], "ζ = 1/4*": [11, 14, 18, 49, 51, 59, 75, 85, 132, 133, 137, 166, 178, 190, 197, 214, 228, 242, 259, 269, 284], "ζ = 1/2": [19, 27, 31, 49, 54, 61, 74, 85, 134, 134, 138, 164, 174, 188, 191, 218, 231, 242, 261, 268, 283], "ζ = 3/4*": [23, 36, 38, 48, 55, 65, 74, 87, 134, 135, 139, 160, 173, 184, 185, 220, 233, 243, 262, 267, 283], "ζ = 1": [24, 39, 40, 48, 56, 67, 73, 88, 135, 136, 139, 158, 174, 181, 183, 221, 234, 244, 261, 267, 283]}, "(0, ζ, 0)": {"ζ = 0": [0, 0, 0, 49, 51, 59, 75, 85, 131, 137, 161, 166, 180, 181, 211, 226, 226, 242, 253, 258, 285], "ζ = 1/4*": [32, 39, 45, 65, 69, 75, 84, 120, 121, 147, 157, 166, 166, 177, 206, 214, 242, 243, 250, 251, 287], "ζ = 1/2": [49, 54, 58, 72, 72, 78, 95, 103, 142, 152, 158, 161, 163, 176, 205, 216, 239, 244, 254, 254, 280], "ζ = 3/4*": [36, 36, 54, 65, 69, 78, 82, 120, 122, 147, 152, 153, 166, 167, 205, 219, 238, 252, 254, 262, 269], "ζ = 1": [24, 39, 40, 48, 56, 67, 73, 88, 135, 136, 139, 158, 174, 181, 183, 221, 234, 244, 261, 267, 283]}, "(0, 0, ζ)": {"ζ = 0": [0, 0, 0, 49, 51, 67, 75, 85, 131, 133, 137, 166, 180, 181, 200, 218, 226, 234, 242, 281, 285], "ζ = 1/8*": [2, 7, 17, 49, 49, 66, 75, 86, 131, 133, 137, 165, 180, 181, 200, 218, 226, 233, 244, 281, 285], "ζ = 1/4*": [5, 12, 30, 46, 50, 65, 75, 88, 130, 133, 137, 162, 179, 182, 201, 218, 226, 232, 244, 281, 285], "ζ = 3/8*": [6, 15, 39, 43, 50, 64, 74, 89, 129, 133, 137, 160, 180, 183, 201, 218, 226, 233, 243, 281, 285], "ζ = 1/2": [7, 16, 40, 43, 50, 65, 74, 89, 128, 133, 137, 159, 180, 183, 201, 217, 226, 235, 242, 281, 284]}}, "density_of_states": {"bin_width_cm-1": 20, "percent_of_modes": [1, 6, 11, 13, 4, 3, 5, 11, 12, 2, 8, 6, 11, 5, 3]}, "mean_frequency_cm-1": 149, "mean_frequency_by_element_cm-1": {"Sn": 105, "Se": 137, "S": 228}, "debye_temperature_of_the_mean_frequency_K": 286, "widest_gap_cm-1": 0, "zero_point_energy_meV_per_atom": 27.8, "vibrational_free_energy_meV_per_atom": {"50 K": 27, "100 K": 21, "200 K": -3, "298 K": -38, "600 K": -187, "1000 K": -445}, "vibrational_entropy_J_per_K_mol_atoms": {"50 K": 6.4, "100 K": 15.4, "200 K": 29.2, "298 K": 38.4, "600 K": 55.4, "1000 K": 68.0}, "isochoric_heat_capacity_J_per_K_mol_atoms": {"50 K": 9.3, "100 K": 16.9, "200 K": 22.2, "298 K": 23.6, "600 K": 24.6, "1000 K": 24.8}, "isochoric_specific_heat_at_298_K_J_per_g_K": 0.286, "mean_on_site_force_constant_N_per_m": {"Sn": 105, "Se": 101, "S": 104}, "rms_displacement_along_one_axis_at_298_K_Å": null, "rms_displacement_along_one_axis_at_0_K_Å": null, "rms_displacement_by_axis_at_298_K_Å": null}, "ground_state": {"method": "r²SCAN+rVV10", "program": "dft", "energy_above_hull_meV_per_atom": 44, "magnetic_order": "none"}, "notes_on_the_results": {"notes": ["No mode is imaginary at the wavevectors that were calculated. Between them the interpolation dips to 3i cm⁻¹ in a few modes, which is probably its own error.", "The mode of 7 cm⁻¹ at q = (0, 0, 1/2) is within the calculation's noise of zero, and so might be imaginary.", "The optical frequencies at Γ are without the shift of the longitudinal modes, which takes none above the highest.", "The zone's boundary is listed only where a wave doubles the cell. The softest mode there has 61% of its kinetic energy on Sn, 29% on Se and 10% on S, and moves the atoms mostly along b.", "The spectrum has no gap wider than 6 cm⁻¹.", "The displacements are unsettled and may be far off, and the sums at 50 to 200 K are less sure than the rest, since they rest on the longest waves, which the interpolation makes too soft.", "The dispersion's lines are in the reciprocal axes of the conventional cell, and run from Γ up to the wave that doubles the primitive cell. A point with * is interpolated, which is least sure for the lowest branches, and can make a real mode imaginary. At ζ = 0 the longitudinal modes have their shift for that direction. Here the interpolation may well make the lowest modes too soft.", "The remaining notes are on the crystal's structure and ground state.", "The crystal's relaxation began in space group P-1 with 7 atoms in the primitive cell, and ended within 0.03 Å of the higher symmetry of space group C2/m.", "At its size, the gap in r²SCAN+rVV10 is typically 20 to 40% too narrow, by our tests, and can be under half the real one."]}, "run_times": {"this_property": ["r²SCAN+rVV10 single point (7 atoms, 288 k-points): 22 s on 4 vCPUs (AMD EPYC).", "r²SCAN+rVV10 single point, 134 runs: from 9 s (7 atoms, 288 k-points) to 3.3 min (28 atoms, 72 k-points) on 16 vCPUs, summing to 2.1 h.", "r²SCAN DFPT permittivity and Born charges with their ground state (7 atoms, 120 k-points, further k-points of its own for the field's response): 1.7 min on 16 vCPUs (AMD EPYC).", "phonopy, phonon spectrum and thermal properties from given force constants (7 atoms): 3 s on 4 vCPUs (AMD EPYC).", "phonopy, phonon density of states from given force constants (7 atoms): 1 s on 4 vCPUs (AMD EPYC).", "phonopy, phonon dispersion from given force constants (7 atoms): 1 s on 4 vCPUs (AMD EPYC).", "Together these used 33 vCPU-hours."]}}